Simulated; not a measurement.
{"formula": "MgPd6Au5", "space_group": "Immm", "property": "orbital make-up of the electronic states", "method": {"name": "r²SCAN, with Löwdin's projections of the states", "program": "our DFT code", "known_error": "In our tests on 61 crystals, our DFT code and VASP agreed within 0.05 eV on a centre and 1 point on a share nine times in ten, but another choice of orbitals often changes a share by 10 to 60% of itself, and typically moves a centre by 0.1 eV, or by 0.3 for an early metal's d and 0.7 for a metal's p."}, "notes": ["Our DFT code projects the states on free atoms' orbitals, made orthogonal by Löwdin's method, and our own script averages over energy, so counts and shares are approximate.", "A shell's centre is the mean energy of the middle 80% of its filled states, over all its element's atoms, and its marks are the means around their 10% and 90% points. Its count includes its share of the bonds, so a formally empty shell has one too.", "Energies are from the Fermi level, and states are counted down to −12 eV. A shell may have gaps between its marks, so its centre is a mean and needn't be a level. Weight in a distant band can pull a mark far out, and the centre too.", "Densities of states are of both spins, and are converged to about 5%, except beside narrow peaks and in dips. Those at the Fermi level are averaged over about 0.1 eV, so beside a steep edge they take in its tail.", "The rest of the states lies in shells that aren't named, such as most elements' outer s, or in no orbital, as between the atoms. Most metals' empty p shells aren't projected on, so their neighbours' counts and shares take in part of that weight.", "These states are calculated without spin–orbit coupling, which would split Au 5d."], "structure": {"cell": {"a": 4.118, "b": 7.612, "c": 12.305}, "sites": [["Mg", "2a", 0, 0, 0], ["Pd", "4h", 0, 0.2526, 0.5], ["Pd", "8l", 0, 0.2481, 0.1657], ["Au", "2d", 0.5, 0, 0.5], ["Au", "4i", 0, 0, 0.3333], ["Au", "4j", 0.5, 0, 0.1645]], "relaxed_in": "r²SCAN", "starting_structure": "a calculated one from the Alexandria database"}, "values": {"filled_shells": {"Pd 4d": {"electrons_per_atom": 9.5, "centre_eV": -2.09, "lower_mark_eV": -4.7, "upper_mark_eV": -0.6}, "Au 5d": {"electrons_per_atom": 9.7, "centre_eV": -3.97, "lower_mark_eV": -5.5, "upper_mark_eV": -1.3}}, "states_at_the_fermi_level_per_eV_per_atom": 0.45, "mean_states_per_eV_per_atom_in_ranges_from_the_fermi_level": {"−1.5 to 0 eV": 1.64, "−0.3 to 0 eV": 0.81, "0 to 0.3 eV": 0.3, "0 to 1.5 eV": 0.25}, "shares_at_the_fermi_level_percent": {"Pd 4d": 60, "Au 5d": 14, "the rest": 26}, "states_at_the_fermi_level_per_eV_per_atom_of_its_element": {"Pd 4d": 0.54, "Au 5d": 0.16}}, "ground_state": {"method": "r²SCAN", "program": "our DFT code", "energy_above_hull_meV_per_atom": 10, "magnetic_order": "none"}, "notes_on_the_results": {"notes": ["Within 1.5 eV of the Fermi level the density of states, per eV and atom and averaged over about 0.1 eV, is highest (2.38) at −1.40 eV. It stays above half of that from −2.93 to −0.28 eV, which reaches beyond those 1.5 eV. Within 1.5 eV of the Fermi level it is lowest (0.21) at +1.40 eV."]}, "run_times": {"this_property": ["Our DFT code, r²SCAN single point with density of states (12 atoms, 10×10×10 k-mesh, 18×18×18 k-mesh for the density of states): 1.8 min on 16 vCPUs (AMD EPYC)."]}}